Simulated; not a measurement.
{"formula": "CaO", "space_group": "Fm-3m", "property": "elastic stiffness", "method": {"name": "r²SCAN, from the stresses under strains of about 1% with the atoms relaxed, at 0 K", "program": "dft", "known_error": "In our tests of r²SCAN on semiconductors and insulators without moments, the bulk modulus was typically 6% from the measured one (167 crystals), and the shear modulus 4%, mostly too high (57)."}, "notes": ["The constants are the independent ones, in Voigt's notation.", "The first three moduli are a polycrystal's, as Hill's means of Reuss's and Voigt's bounds, and they give the sound speeds and the Debye temperature. The hydrostatic bulk modulus is a single crystal's, in the limit of zero pressure. The minimum conductivity is Cahill's estimate of what vibrations alone would carry in the same solid fully disordered, at high temperature, and isn't the crystal's.", "An elastically stable crystal can still have unstable vibrations.", "The remaining notes are on the crystal's structure and ground state.", "The gap in r²SCAN is typically 20 to 30% too narrow, by our tests."], "values": {"bulk_modulus_GPa": 117, "shear_modulus_GPa": 82.0, "young_modulus_GPa": 200, "poisson_ratio": 0.22, "elastically_stable": true, "elastic_constants_GPa": {"C11": 232, "C12": 59.6, "C44": 79.4}, "density_g_per_cm3": 3.38, "hydrostatic_bulk_modulus_GPa": 117, "bulk_modulus_bounds_GPa": [117, 117], "shear_modulus_bounds_GPa": [82.0, 82.1], "universal_anisotropy_index": 0.01, "bulk_over_shear_modulus": 1.43, "young_moduli_along_x_y_z_GPa": [208, 208, 208], "linear_compressibilities_along_x_y_z_per_TPa": [2.85, 2.85, 2.85], "longitudinal_sound_speed_km_per_s": 8.19, "transverse_sound_speed_km_per_s": 4.93, "mean_sound_speed_km_per_s": 5.45, "debye_temperature_K": 677, "minimum_lattice_thermal_conductivity_W_per_m_K": 1.7}, "measured": ["The measured bulk modulus is 113 GPa (quoted by Toher et al., arXiv:1611.05714, 2016).", "The measured isotropic shear modulus is 81 GPa (quoted by Toher et al., arXiv:1611.05714, 2016).", "The measured isotropic Poisson's ratio is 0.21 (quoted by Toher et al., arXiv:1611.05714, 2016).", "The measured elastic constants are C₁₁ = 219.4 GPa, C₁₂ = 58.1 GPa and C₄₄ = 80 GPa, at room temperature, by Brillouin scattering, on a single crystal (Speziale et al., Journal of Geophysical Research, 2006).", "Crystals usually soften as they warm, so a modulus that is measured at room temperature tends to lie below the true one at 0 K.", "Measured: C11 224 GPa (cubic).", "Measured: C11 224 GPa (lime, single crystal, 298 K).", "Measured: C12 59 GPa (NaCl type, single crystal, 298 K, adiabatic).", "Measured: C12 59 GPa (NaCl type, single crystal, 298 K).", "Measured: C44 83 GPa.", "Measured: Debye temperature 670 K (298 K, from elastic constants).", "Measured: Debye temperature 674.4 K (rock salt, single crystal, 298 K, from elastic constants, Hill average from single-crystal constants).", "Measured: Poisson's ratio 0.21 (lime).", "Measured: Poisson's ratio 0.22 (polycrystal, 273 K).", "Measured: Poisson's ratio 0.23.", "Measured: Young's modulus 200 GPa (ceramic).", "Measured: Young's modulus 181 GPa (polycrystal, 273 K).", "Measured: bulk modulus 114 GPa (rocksalt, adiabatic).", "Measured: bulk modulus 112.5 GPa (adiabatic).", "Measured: bulk modulus 112 GPa (300 K, adiabatic).", "Measured: density 3.35 g/cm³ (theoretical (fully dense)).", "Measured: density 3.4 g/cm³ (298 K).", "Measured: density 3300 kg/m³ (cubic, 293 K).", "Measured: longitudinal speed of sound 8.15 km/s (rock salt, polycrystal).", "Measured: longitudinal speed of sound 7.933 km/s (rock salt, 273 K, Hill average of single-crystal constants, ultrasonic pulse).", "Measured: longitudinal speed of sound 8.12 km/s (rock salt, polycrystal).", "Measured: shear modulus 81.2 GPa (cubic).", "Measured: shear modulus 81 GPa (rock salt, 298 K, Hill average of single-crystal constants, ultrasonic pulse).", "Measured: shear modulus 80.59 GPa (lime, 298 K).", "Measured: transverse speed of sound 4.932 km/s (rock salt, 298 K, Hill average of single-crystal constants, ultrasonic pulse).", "Measured: transverse speed of sound 4.812 km/s (lime, polycrystal, 298 K, 98% dense, ultrasonic interferometry).", "Measured: transverse speed of sound 4.93 km/s (rock salt, polycrystal)."], "structure": {"cell": {"a": 4.795}, "sites": [["Ca", "4a", 0, 0, 0], ["O", "4b", 0.5, 0.5, 0.5]], "relaxed_in": "r²SCAN", "starting_structure": "a measured one from the Crystallography Open Database"}, "ground_state": {"method": "r²SCAN", "program": "dft", "energy_above_hull_meV_per_atom": 0, "magnetic_order": "none"}, "run_times": {"this_property": ["r²SCAN relaxation in a fixed cell for the elastic constants, 2 runs (2 atoms, 9×9×9 k-mesh, 1 step): 2 to 8 s each on 4 vCPUs (Intel Xeon)."]}}